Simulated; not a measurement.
{"formula": "Sc2Fe3Sn", "space_group": "P6_3/mmc", "property": "optical response and colour of a metal", "method": {"name": "r²SCAN", "program": "dft", "known_error": "In our tests on 21 metals, its reflectance near 633 nm missed the measured one by 4 percentage points in the median, but by 19 to 28 in copper, TiN and AuAl₂, and in an earlier test by 38 in VN."}, "notes": ["The spectrum is that of independent particles, without local fields or spin–orbit coupling. The free electrons' damping isn't calculated, but taken as 0.1 eV. The transitions between bands are smeared by 0.1 eV, and their lifetimes, which would smooth peaks and dips, are left out.", "A reflectance is a flat surface's at normal incidence, and the colour is that of its mirror reflection in daylight. They and ε are means over polarisations. The film is free-standing and has that mean ε, and the sunlight is AM1.5G. The sphere is far smaller than the wavelength, and a value for a range is a mean over photon energy.", "These are the figures of the magnetic order that is given, and can change much with that order. The plasma energy and colour can be far off if the moments are false.", "The lowest plasmon is taken as the first energy at which ε₁ rises through zero with an ε₂ under 2, or under 5 if that zero is sharp. The strongest peak of energy loss can lie far higher. Over 8 eV ε₁ often grazes zero, so the plasmon can be many eV wide, and another zero could have counted. Its energy hasn't been tested against measurement.", "The remaining notes are on the crystal's structure and ground state.", "r²SCAN puts the magnetic metals Cr, Fe and Co too low in energy beside many of their compounds, so one that has been made can seem unstable, most of all where that element is among its competing phases.", "r²SCAN can give a metal moments that are too large, or that the real one lacks, and can choose the wrong order."], "structure": {"cell": {"a": 5.181, "c": 8.512}, "sites": [["Sc", "4f", "1/3", "2/3", 0.0654], ["Fe", "6h", 0.8212, 0.6424, 0.25], ["Sn", "2a", 0, 0, 0]], "relaxed_in": "r²SCAN", "starting_structure": "a calculated one from the Alexandria database"}, "values": {"unscreened_plasma_energy_of_free_electrons_eV": 1.39, "polarisation_of_plasmon_and_onset": "none, as they are those of the mean ε", "lowest_plasmon_eV": 16.16, "interband_onset_eV": null, "reflectance_percent": {"450 nm": 52, "550 nm": 51, "633 nm": 55, "650 nm": 57}, "permittivity_at_633_nm": {"ε1": -2.5, "ε2": 19}, "interband_ε2": {"0.5 eV": 40, "0.75 eV": 47, "1 eV": 46, "1.25 eV": 39, "1.5 eV": 34, "2 eV": 19, "3 eV": 13, "5 eV": 7.9}, "plasmonic_quality_−ε1/ε2_at_633_nm": 0.13, "colour_CIELAB": {"L*": 77, "a*": 1, "b*": 1, "C*": 1}, "sunlight_absorbed_by_an_opaque_piece_percent": 42, "daylight_through_a_10_nm_film_percent": 24, "width_of_hyperbolic_range_eV": 0.0, "absorption_of_a_small_sphere_in_water_um2_per_um3": {"400 to 700 nm": 16, "700 to 1350 nm": 3.9}, "mean_interband_ε2_from_800_to_2500_nm": 42}, "ground_state": {"method": "r²SCAN", "program": "dft", "energy_above_hull_meV_per_atom": 93, "magnetic_order": "antiferromagnetic"}, "notes_on_the_results": {"notes": ["The mean ε₁ first rises through zero at 0.11 eV, but with an ε₂ of 101 that is too damped to count as a plasmon. The lowest zero that is sharp, or has little loss, is the plasmon at 16.16 eV.", "Up to 8 eV, the mean ε₂ of the transitions between bands has a local peak of 51 at 0.9 eV. It is already over 1 at 0.3 eV, the lowest energy that is looked at, so no onset is given. A clear window, in which it stays under 1 just above the plasmon, is looked for only where the plasmon lies under 5 eV.", "At 633 nm, depending on the polarisation, it reflects 53% across c and 60% along c, a contrast of 7 points.", "The absorption of a small sphere of it in water has no strong, clear peak between 0.5 and 5 eV, but rises to 63 μm² per μm³ by 5 eV. The sphere's plasmon needs ε₁ near −3.5 and a small ε₂.", "From 1.34 eV to 1.75 eV, ε₁ is negative for one polarisation and positive for another, and that is the widest of several such stretches. But to count as hyperbolic it has to be larger in size than ε₂ in both, and no such range is 0.05 eV wide. Within that stretch it comes nearest at 1.61 eV, where ε is −5.4 + 28i across c and 7.6 + 38i along c."]}, "run_times": {"this_property": ["r²SCAN single point with independent-particle optics (12 atoms, 600 k-points, 195 bands, k·p interpolation between the k-points, spin-polarised): 1.8 min on 16 vCPUs (AMD EPYC)."]}}